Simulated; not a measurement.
{"formula": "LaCuP", "space_group": "P-6m2", "property": "electric field gradients and quadrupole couplings", "method": {"name": "r²SCAN", "program": "dft", "known_error": "In our tests on 74 crystals, none a known magnet or with a U, 83 quadrupole couplings lay typically 10% from the measured ones, but small ones can be far off, and in four salts with nearly degenerate d orbitals Fe's Mössbauer splittings were mostly 1.6 to 3 times too large."}, "notes": ["The gradients are for atoms at rest. Vzz is the tensor's principal value of largest size. A coupling is the size of eQVzz/h, for the isotope's tabulated quadrupole moment Q (Stone, IAEA, INDC(NDS)-0833, 2021).", "The gradients are those of the magnetic state, whose order, uneven filling of the orbitals or slight distortion can give a site a gradient or an asymmetry that the structure's symmetry forbids. Where it makes a site's atoms differ, the largest is given. An NQR line leaves out the hyperfine field of that order, which would split it."], "caution": "Some of these results are doubtful; see the notes after them.", "values": {"sites": {"La": {"Vzz_1e21_V_per_m2": -1.2, "asymmetry": 0.0, "isotope": "139La", "quadrupole_coupling_size_MHz": 5.97, "highest_NQR_line_MHz": 1.28}, "Cu": {"Vzz_1e21_V_per_m2": 5.43, "asymmetry": 0.0, "Vzz_axis": "along c", "isotope": "63Cu", "quadrupole_coupling_size_MHz": 28.9, "highest_NQR_line_MHz": 14.4}, "P": {"Vzz_1e21_V_per_m2": -2.12, "asymmetry": 0.0}}}, "structure": {"cell": {"a": 4.032, "c": 4.282}, "sites": [["La", "1a", 0, 0, 0], ["Cu", "1d", "1/3", "2/3", 0.5], ["P", "1f", "2/3", "1/3", 0.5]], "relaxed_in": "r²SCAN", "starting_structure": "a calculated one from the Alexandria database"}, "ground_state": {"method": "r²SCAN", "program": "dft", "energy_above_hull_meV_per_atom": 101, "magnetic_order": "ferromagnetic", "kind_of_order_is_decided_in_this_method": false}, "notes_on_the_results": {"notes": ["By Löwdin's projections, Cu's d orbitals hold 9.68 electrons, and dxy + dx²−y² − (dxz + dyz)/2 − dz² is −0.02, with z along the axis of Vzz. These counts move charge from anions to cations, so they compare only between sites with like neighbours, and to about 0.03 electron. A positive imbalance makes Vzz more positive, but uneven p orbitals, which aren't counted, often outweigh it.", "At La and P, a coarser mesh of k-points may change the gradient by up to a quarter, or by 0.04 × 10²¹ V/m² where it is small.", "The remaining notes are on the crystal's structure and ground state.", "Another structure of this formula, one from Alexandria in space group P6_3/mmc, lies 15 meV per atom below the crystal.", "The magnetic order is undecided, since a rougher run with opposed spins, which are slight within the atomic spheres, ended near or below parallel spins and wasn't followed up. DFT often gives a metal weak moments that the real one lacks, so this one's may not be real."]}, "run_times": {"this_property": ["r²SCAN single point with electric field gradients (3 atoms, 20,384 k-points, spin-polarised): 99 s on 16 vCPUs (Intel Xeon).", "r²SCAN single point with electric field gradients (3 atoms, 7,600 k-points, spin-polarised): 3.1 min on 4 vCPUs (Intel Xeon).", "r²SCAN single point (3 atoms, 4,624 k-points, spin-polarised): 2.1 min on 4 vCPUs (Intel Xeon).", "Together these used 47 vCPU-minutes."]}}